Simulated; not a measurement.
{"formula": "Ag2AlBS4", "space_group": "I-4", "property": "lattice thermal conductivity", "of": {"temperature_K": 300}, "method": {"name": "the phonons' Boltzmann equation with three-phonon, four-phonon and isotope scattering, and wave-like tunnelling between branches, on forces from r²SCAN", "program": "The DFT code, phono3py 4.13 and FourPhonon 1.3, with our own scripts for the force constants", "known_error": "In our test of r²SCAN near 300 K on 44 crystals that are bonded in three dimensions, it lay typically 13% above single crystals' measured values and 50% above polycrystals', and one in ten was off by a factor of 2."}, "notes": ["The crystal is taken as perfectly ordered, and any mixing of its elements on one kind of site, as in a solid solution, would usually lower the conductivity, and greatly if their masses differ widely.", "The conductivity is a mean over directions, for the perfect lattice as it is at 0 K, whether or not that survives to this temperature.", "The force constants were fitted to the forces in 178 randomly displaced supercells, with Born charges found by perturbation theory with r²SCAN.", "The strongest bonds set the cubic forces' share, which says little of a loosely held atom.", "The carriers' medians are weighted by the heat that each mode carries, and that of the free path needn't be the product of the other two. These medians follow whichever modes still carry the heat, so more scattering can raise them.", "Branches are counted from the lowest at each wavevector.", "The phonons' mesh has 1,210 wavevectors, and a listed mode's share of the heat is that of all its equivalent wavevectors together. The modes nearest Γ also stand for the longer waves that the mesh misses, so their shares, and those of the lowest frequencies, depend on the mesh. The four-phonon rates are sampled at random, so the lifetime and share of a mode that is scattered mostly that way can be far off.", "Tunnelling between branches is in the conductivity, and is left out of the shares of the heat and of the medians.", "The grains' walls are taken to scatter every phonon. The values by axis within one grain have the bulk crystal's tunnelling.", "An element's sites are numbered in the order in which the structure lists them.", "Wavevectors q are in the reciprocal axes of the conventional cell.", "The remaining notes are on the crystal's structure and ground state.", "r²SCAN puts Cu's and Ag's filled d levels too high, so such a compound's gap is typically 0.6 to 1.1 eV too narrow, and can close."], "caution": "Some of these results are doubtful; see the notes after them.", "structure": {"cell": {"a": 5.59, "c": 9.546}, "sites": [["Ag", "2a", 0, 0, 0], ["Ag", "2c", 0, 0.5, 0.25], ["Al", "2b", 0, 0, 0.5], ["B", "2d", 0, 0.5, 0.75], ["S", "8g", 0.1821, 0.2784, 0.6353]], "relaxed_in": "r²SCAN", "starting_structure": "a calculated one from the Alexandria database"}, "values": {"conductivity_W_per_m_K": 1.2, "conductivity_by_axis_W_per_m_K": {"a": 1.3, "b": 1.3, "c": 1.1}, "isotopically_pure_conductivity_W_per_m_K": 1.2, "conductivity_in_100_nm_grains_W_per_m_K": 1.1, "conductivity_by_axis_within_one_100_nm_grain_W_per_m_K": {"a": 1.1, "b": 1.1, "c": 1.0}, "frequency_below_which_heat_is_carried_in_100_nm_grains_cm-1": {"50%": 51, "90%": 281}, "percent_of_heat_by_the_lowest_three_branches_in_100_nm_grains": 49, "lattice_thermal_diffusivity_mm2_per_s": 0.65, "isochoric_heat_capacity_MJ_per_m3_K": 1.87, "heat_carriers": {"median_free_path_nm": 5.0, "median_speed_km_per_s": 1.6, "median_lifetime_ps": 4.6, "percent_of_heat_capacity_that_carries_half_the_heat": 3.8}, "frequency_below_which_heat_is_carried_cm-1": {"50%": 47, "90%": 267}, "percent_of_heat_by_frequency_cm-1": {"0 to 50": 54, "50 to 100": 15, "100 to 150": 5, "150 to 200": 12, "200 to 250": 2, "250 to 300": 4, "300 to 350": 3, "over 350": 5}, "percent_of_heat_by_branch": {"1": 17, "2": 24, "3": 14, "4": 5, "5": 6, "6": 3, "7 to 24": 31}, "modes_that_carry_the_most_heat": [{"branch": 3, "at": "q = (1/11, 0, 0)", "equivalent_wavevectors": 4, "frequency_cm-1": 27, "speed_km_per_s": 4.8, "lifetime_ps": 13, "percent_of_heat": 4.3}, {"branch": 2, "at": "q = (1/11, 0, 0)", "equivalent_wavevectors": 4, "frequency_cm-1": 16, "speed_km_per_s": 2.8, "lifetime_ps": 36, "percent_of_heat": 4.0}, {"branch": 3, "at": "q = (0, 0, 1/5)", "equivalent_wavevectors": 2, "frequency_cm-1": 32, "speed_km_per_s": 3.8, "lifetime_ps": 18, "percent_of_heat": 2.6}, {"branch": 2, "at": "q = (2/11, 0, 0)", "equivalent_wavevectors": 4, "frequency_cm-1": 30, "speed_km_per_s": 2.5, "lifetime_ps": 36, "percent_of_heat": 2.5}, {"branch": 1, "at": "q = (1/11, 0, 1/5)", "equivalent_wavevectors": 8, "frequency_cm-1": 17, "speed_km_per_s": 1.9, "lifetime_ps": 18, "percent_of_heat": 2.1}, {"branch": 2, "at": "q = (1/11, 1/11, 1/5)", "equivalent_wavevectors": 8, "frequency_cm-1": 22, "speed_km_per_s": 2.0, "lifetime_ps": 12, "percent_of_heat": 1.3}, {"branch": 2, "at": "q = (2/11, 1/11, 0)", "equivalent_wavevectors": 4, "frequency_cm-1": 29, "speed_km_per_s": 2.4, "lifetime_ps": 18, "percent_of_heat": 1.1}, {"branch": 1, "at": "q = (1/11, 1/11, 0)", "equivalent_wavevectors": 4, "frequency_cm-1": 17, "speed_km_per_s": 2.1, "lifetime_ps": 19, "percent_of_heat": 1.1}], "heat_capacity_weighted_anharmonic_linewidth_percent_of_frequency": 3.7, "cubic_forces_at_classical_thermal_displacements_percent_of_harmonic": 18, "four_phonon_percent_of_heat_carrying_phonons_scattering": 28, "tunnelling_percent_of_conductivity": 15}, "ground_state": {"method": "r²SCAN", "program": "dft", "energy_above_hull_meV_per_atom": 28, "magnetic_order": "none"}, "notes_on_the_results": {"notes": ["The conductivity would be 47% higher without four-phonon scattering, and 2% lower in the relaxation-time approximation.", "Our own correction for the longest sound waves, which phono3py's mesh samples poorly, gives 7% of the conductivity.", "Tunnelling isn't calculated again for the mean values without four-phonon scattering, with one isotope of each element and in grains, but is held at 0.19 W/(m K).", "By the fitted force constants, the lowest optical mode at Γ is 38 cm⁻¹, moving the atoms mostly perpendicular to c, with 84% of its kinetic energy on Ag (45% on Ag2 and 38% on Ag1) and 15% on S; and the lowest mode of the waves that double the cell, at q = (1/2, 0, 1/2), is 36 cm⁻¹, with 78% of its kinetic energy on Ag (48% on Ag2 and 31% on Ag1) and 18% on S. Under 40 cm⁻¹ the fit can be off by tens of cm⁻¹, and can hide a weak instability.", "A separate calculation of its harmonic spectrum, by frozen waves, found no imaginary mode at its own wavevectors."]}, "run_times": {"this_property": ["Drawing of randomly displaced supercells: 1 s on 4 vCPUs (Intel Xeon).", "r²SCAN single point, 32 runs: from 7 s (24 atoms, 32 k-points) to 17 s (40 atoms, 24 k-points) on 16 vCPUs (AMD EPYC), summing to 5.4 min.", "r²SCAN single point, 150 runs: from 8 s (24 atoms, 12 k-points) to 26 s (40 atoms, 9 k-points) on 4 vCPUs (AMD EPYC), summing to 44 min.", "r²SCAN DFPT permittivity and Born charges with their ground state (8 atoms, 5×5×5 k-mesh, further k-points of its own for the field's response): 12 s on 16 vCPUs (AMD EPYC).", "phono3py and FourPhonon, phonon Boltzmann transport with three-phonon scattering and randomly sampled four-phonon processes, after a fit of force constants to given forces (8 atoms, 1,210 three-phonon q-points): 3.4 min on 16 vCPUs (AMD EPYC).", "Together these used 5.3 vCPU-hours."]}}